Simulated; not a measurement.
{"formula": "Sc2MnCo5B2", "space_group": "P4/mbm", "property": "magnetic ground state among collinear orders", "method": {"name": "r²SCAN", "program": "dft", "known_error": "On metals of V to Ni other than oxides and halides in our tests, it told rightly whether a magnet has a net moment or is an antiferromagnet in 82 of 96, made strong magnets' net moments 14% too large on average, and gave moments to 13 of 22 that have no magnetic order. Its competing phases and elements may have used any of our builds. Put on one zero, their energies agreed within 0.13 meV per atom in nine of ten, but about one magnetic run in fifty ended in another state."}, "notes": ["The moments are spins alone, and a site's is that within a sphere whose radius is about 0.4 of its atom's shortest bond.", "A label such as Co1 counts that element's sites, in the structure's order.", "r²SCAN puts the magnetic metals Cr, Fe and Co too low in energy beside many of their compounds, so one that has been made can seem unstable, most of all where that element is among its competing phases.", "Plain r²SCAN's moments in the antiferromagnetic metals that we tested were about right where the measured ones are large, but 1 to 2 μB too high where those are about 2 μB or less. Plain r²SCAN also gives moments, small or large, to many metals that have no magnetic order."], "caution": "Some of these results are doubtful; see the notes after them.", "values": {"magnetic_order": "antiferromagnetic", "kind_of_order_is_decided_in_this_method": false, "net_moment_μB_per_formula_unit": 0.0, "site_moments_μB": {"Mn": [3.4, -3.4], "Co1": [0.68, -0.68], "Co2": [0.87, -0.87, 0.83, -0.83]}, "list_of_orders": [{"order": "the ground state's order (spins opposed in none of the Mn–Mn pairs at 2.92 Å and all at 6.18 Å)", "energy_meV_per_magnetic_atom": -3.2}, {"order": "parallel spins", "energy_meV_per_magnetic_atom": 0}, {"order": "parallel spins with another filling of the orbitals", "energy_meV_per_magnetic_atom": 13.1}, {"order": "spins opposed in all of the Mn–Mn pairs at 2.92 Å and all at 6.18 Å", "energy_meV_per_magnetic_atom": 95}]}, "structure": {"cell": {"a": 8.73, "c": 2.945}, "sites": [["Sc", "4g", 0.1761, 0.6761, 0], ["Mn", "2a", 0, 0, 0], ["Co", "2c", 0, 0.5, 0.5], ["Co", "8j", 0.0684, 0.2227, 0.5], ["B", "4g", 0.3796, 0.8796, 0]], "relaxed_in": "r²SCAN", "starting_structure": "a guess, made by putting other elements into another crystal's structure, and relaxing or resizing it with learned potentials"}, "ground_state": {"method": "r²SCAN", "program": "dft", "energy_above_hull_meV_per_atom": 11}, "notes_on_the_results": {"notes": ["By their coarse meshes of k-points, the list's energies can be several meV off.", "The magnetic order is undecided, since the lowest states are too close to rank with confidence. One of them has a net moment of 0.5 μB per formula unit, and the values are for another. Spins are opposed in half of the Co1–Co2 pairs at 2.49 Å and in none of the Co2–Mn pairs at 2.51 Å.", "This is the lowest state found from 78 collinear starts. The list's distances and energies, per Mn or Co atom, are from rougher runs with fewer k-points, on the structure relaxed from parallel spins. With the two compared states relaxed and with the full k-points, this state lies 4.6 meV per Mn or Co atom below the state whose large Mn spins are parallel. The list leaves out further states, from +13.1 up.", "In its magnetic order, a distortion strains the crystal by up to 0.2%, which is averaged out in the structure that is given."]}}